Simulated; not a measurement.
{"formula": "Ba4InNbO8", "space_group": "Cmmm", "property": "large polarons", "method": {"name": "r²SCAN, by Fröhlich's model and Feynman's solution of it, from the band masses, the Born charges and the vibrations at Γ", "program": "dft", "known_error": "In our tests on six simple semiconductors and halides, the electrons' coupling lay within 20% of the value that follows from measurements in five (listed by Devreese, arXiv:cond-mat/0004497) and was half of it in CuCl (whose measured phonon we took from memory), and holes, edges of d or f bands and compounds of Pb, Bi or Po weren't tested."}, "notes": ["Spin–orbit coupling is left out. Where an edge is made of the levels of In, other than s levels, it can change that carrier's mass severalfold, and the other values change with the mass.", "Masses are in electron masses, at the polar phonons' energy from each band edge, and α is the Fröhlich coupling. The model leaves out short-range forces, which can trap a carrier whatever its α.", "Here k is in the reciprocal vectors of the cell that is given.", "The remaining notes are on the crystal's structure and ground state.", "In a wide-gap oxide of Ti, V, Nb, Ta, Mo or W, the gap in r²SCAN is typically 0 to 15% below the measured edge of absorption, by our tests."], "structure": {"cell": {"a": 5.885, "b": 13.357, "c": 5.899}, "sites": [["Ba", "4i", 0, 0.3535, 0], ["Ba", "4j", 0, 0.1455, 0.5], ["In", "2a", 0, 0, 0], ["Nb", "2c", 0.5, 0, 0.5], ["O", "4i", 0, 0.161, 0], ["O", "4j", 0, 0.3482, 0.5], ["O", "8o", 0.261, 0, 0.2637]], "relaxed_in": "r²SCAN", "starting_structure": "a guess, made by putting other elements into another crystal's structure, and relaxing or resizing it with learned potentials"}, "values": {"electron_frohlich_coupling": 3.63, "electron_polaron_binding_meV": 221, "electron_polaron_mass_m_e": 3.2, "hole_frohlich_coupling": 4.26, "hole_polaron_binding_meV": 262, "hole_polaron_mass_m_e": 6.5, "mean_longitudinal_polar_phonon_meV": 58}, "ground_state": {"method": "r²SCAN", "program": "dft", "energy_above_hull_meV_per_atom": 0, "magnetic_order": "none"}, "notes_on_the_results": {"notes": ["ε∞ is 4.20 and ε₀ is 25.9, and 1/ε∞ − 1/ε₀, as a mean over directions, is 0.198. The longitudinal polar modes that screen most lie between 31 and 82 meV.", "Electrons, at the zone-boundary point k = (0, 0, 0.5): the conductivity mass is 1.3, and α uses ⟨√m⟩² = 1.3. Summed over the polar modes, α is 3.63, and with a mean phonon of 58 meV the length √(ħ/2mω) is 7.0 Å. The polaron is bound by 221 meV, and its mass is 3.2.", "Holes, at the zone-boundary point k = (0, 1, 0.5): the conductivity mass is 2.3, and α uses ⟨√m⟩² = 1.9. Summed over the polar modes, α is 4.26, and with a mean phonon of 58 meV the length √(ħ/2mω) is 5.9 Å. The polaron is bound by 262 meV, and its mass is 6.5. So heavy a carrier, with so short a length, may really be a small polaron, which this model doesn't describe. The band is no ellipsoid, and by a rough estimate its warping could change the polaron's mass by a tenth to a fifth. Another valley at the zone-boundary point k = (0, 1, 0), 0.07 eV further from the gap, is left out.", "Each band within 0.12 eV of an edge is calculated out to 0.4 Å⁻¹ from it, and interpolated smoothly between the calculated directions. The conductivity mass is from the carriers' mean squared speed in those bands, by Boltzmann's weights. Their kT is set to two fifths of the phonons' energy, so that a parabolic band's current would be carried at that energy.", "For the coupling and the range of masses, a band is taken as a parabola in each direction, which understates α and the polaron's mass where it flattens further out. Where it doesn't reach the phonons' energy, the parabola is fitted where it comes nearest to that, and is rough. In the coupling, a split-off band counts by its Boltzmann factor at 300 K, or is left out if it's over 0.04 eV away and flat in some direction. A polaron's mass is the conductivity mass times the factor that Feynman's whole solution gives for the ellipsoid that best fits its band."]}, "run_times": {"this_property": ["r²SCAN DFPT Γ-point phonons, permittivity and Born charges with their ground state (14 atoms, 36 k-points, further k-points of its own for the field's response): 19 s on 16 vCPUs (AMD EPYC).", "r²SCAN single point with band energies, 6 runs (14 atoms, 36 k-points): from 6 s (bands at 11 k-points) to 24 s (bands at 56 k-points) on 4 vCPUs (Intel Xeon), summing to 1.7 min.", "Together these used 12 vCPU-minutes."]}}